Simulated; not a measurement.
{"formula": "Sr6Nb2O11", "space_group": "P1", "property": "surface energy and band edges", "of": {"face": "(0 1 0)", "terminations": ["O, with Sr at 0.25 Å beneath it as cut", "SrO, with SrNbO4 at 0.56 Å beneath it as cut"]}, "method": {"name": "r²SCAN on a slab", "program": "dft"}, "notes": ["The cut parts a slightly buckled plane of atoms, and a face that ends in the whole plane can have very different values.", "The cut breaks 17.6 Sr–O (2.40 to 2.85 Å) and 2.6 Nb–O (1.99 to 2.01 Å) bonds per nm², for the two new faces together.", "The slab's two sides differ, so its energy and stress are their means, and any pair of numbers is in the order of the terminations.", "The slab is bare and stoichiometric. A learned potential (PET-OMat) chose its cut.", "The remaining notes are on the crystal's structure and ground state.", "In a wide-gap oxide of Ti, V, Nb, Ta, Mo or W, the gap in r²SCAN is typically 0 to 15% below the measured edge of absorption, by our tests."], "caution": "Some of these results are doubtful; see the notes after them.", "structure": {"cell": {"a": 5.952, "b": 5.962, "c": 19.284, "alpha": 81.7, "beta": 82.42, "gamma": 60.09}, "sites": [["Sr", "1a", 0, 0, 0], ["Sr", "1a", 0.0257, 0.081, 0.8166], ["Sr", "1a", 0.177, 0.2625, 0.402], ["Sr", "1a", 0.2273, 0.3586, 0.2186], ["Sr", "1a", 0.3091, 0.3161, 0.0301], ["Sr", "1a", 0.3882, 0.4441, 0.689], ["Sr", "1a", 0.4734, 0.5877, 0.5004], ["Sr", "1a", 0.5252, 0.6342, 0.3178], ["Sr", "1a", 0.6641, 0.7178, 0.9011], ["Sr", "1a", 0.6924, 0.7954, 0.7183], ["Sr", "1a", 0.8271, 0.8905, 0.5292], ["Sr", "1a", 0.8774, 0.0428, 0.1888], ["Nb", "1a", 0.0281, 0.2454, 0.6093], ["Nb", "1a", 0.342, 0.3997, 0.8596], ["Nb", "1a", 0.6742, 0.6796, 0.1093], ["Nb", "1a", 0.8483, 0.9568, 0.359], ["O", "1a", 0.0065, 0.6797, 0.1093], ["O", "1a", 0.0528, 0.5182, 0.7954], ["O", "1a", 0.0836, 0.0691, 0.2964], ["O", "1a", 0.0968, 0.6719, 0.9236], ["O", "1a", 0.1479, 0.7031, 0.4167], ["O", "1a", 0.1601, 0.0632, 0.529], ["O", "1a", 0.1831, 0.4761, 0.5817], ["O", "1a", 0.2153, 0.1081, 0.6901], ["O", "1a", 0.2337, 0.1548, 0.9126], ["O", "1a", 0.4443, 0.6453, 0.802], ["O", "1a", 0.4863, 0.8041, 0.0288], ["O", "1a", 0.5194, 0.0392, 0.1369], ["O", "1a", 0.5411, 0.5553, 0.1898], ["O", "1a", 0.5443, 0.2005, 0.3047], ["O", "1a", 0.5903, 0.1199, 0.7984], ["O", "1a", 0.6244, 0.8425, 0.422], ["O", "1a", 0.6283, 0.2911, 0.9244], ["O", "1a", 0.6967, 0.5777, 0.6097], ["O", "1a", 0.7522, 0.2404, 0.4214], ["O", "1a", 0.7976, 0.0904, 0.6361], ["O", "1a", 0.9023, 0.32, 0.0817], ["O", "1a", 0.9294, 0.6883, 0.2941]], "relaxed_in": "r²SCAN", "starting_structure": "a calculated one from the Alexandria database", "slab": {"atoms": 114, "thickness_A": 15.4, "surface_cell": {"a": 5.95, "b": 19.28, "gamma": 97.6}}}, "values": {"mean_surface_energy_J_per_m2": null, "ionisation_energy_eV": null, "electron_affinity_eV": null}, "ground_state": {"method": "r²SCAN", "program": "dft", "energy_above_hull_meV_per_atom": 0, "magnetic_order": "none"}, "notes_on_the_results": {"notes": ["As cut, the slab has an electric field inside, from a polar cut or from charge that passes between its sides, and it wasn't relaxed. Another termination of this face needn't have one. Such a field tilts a slab's levels, and makes its energy depend on its thickness. So its figures are unreliable, and none is given as a value."], "on_the_method": {"known_error": "None applies, since it gives no value."}}, "run_times": {"this_property": ["The learned potential PET-OMat, first guess at the structure, which DFT may not use (38 atoms): 15 s on 4 vCPUs (Intel Xeon).", "The learned potential PET-OMat, screening and relaxations of candidate slabs, 7 runs: from 1.9 min (at most 128 atoms, 1 face) to 14 min (at most 128 atoms, 15 faces) on 16 vCPUs, summing to 42 min.", "r²SCAN single point, 29 runs: from 17 s (38 atoms, 24 k-points) to 12 min (152 atoms, 30 k-points, cell with vacuum) on 16 vCPUs (AMD EPYC), summing to 1.7 h.", "r²SCAN single point (190 atoms, 30 k-points, cell with vacuum): 9.2 min on 32 vCPUs (AMD EPYC).", "r²SCAN relaxation in a fixed cell, 2 runs (3 k-points, cell with vacuum): 75 s (114 atoms, 6 steps) and 3.6 min (190 atoms, 8 steps) on 16 vCPUs (AMD EPYC).", "r²SCAN single point with band energies, 3 runs: from 15 s (38 atoms, 16 k-points, bands at 1 k-point) to 8.8 min (190 atoms, 4 k-points, bands at 14 k-points, cell with vacuum) on 16 vCPUs, summing to 9.4 min.", "HSE06 single point with band energies (38 atoms, 16 k-points, bands at 4 k-points): 71 s on 32 vCPUs (AMD EPYC).", "HSE06 single point (114 atoms, 3 k-points, cell with vacuum): 5.6 min on 16 vCPUs (AMD EPYC).", "Together these used 49 vCPU-hours.", "These runs were for 9 cuts of its faces together."]}}